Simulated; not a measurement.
{"formula": "BaYCuTe2Se", "space_group": "Cmcm", "property": "point defect", "of": {"defect": "Te on Se's site"}, "method": {"name": "r²SCAN+rVV10 supercell at one k-point, searched from several starting structures in PBEsol, corrected for its size, and set against HSE06's band edges", "program": "VASP 6.6.1, with our DFT code for the band edges and the permittivity, and pydefect 0.10.1 for the correction"}, "notes": ["Charges from +2 to −2 were calculated, in a supercell of 48 atoms whose images lie 9.8 Å apart. There, at one mean-value k-point, away from Γ, VASP relaxed 15 defect structures with PBEsol, and then, with r²SCAN+rVV10, the best at each charge that the defect held. A relaxation stops, often at its first step in the second functional, once it is predicted to gain under 4 meV more in the first or 8 meV in the second, and that gain is counted. One that runs out of steps may have up to 50 meV left. The size correction (after Kumagai and Oba) uses a static permittivity of 13.5 to 15.3 by axis.", "An electron that might trap itself beside it wasn't sought. Only the nearest neighbours are listed, so longer bonds may be left out.", "The remaining notes are on the crystal's structure and ground state.", "r²SCAN+rVV10 puts Cu's and Ag's filled d levels too high, so such a compound's gap is typically 0.6 to 1.1 eV too narrow, and can close.", "With spin–orbit coupling a gap in r²SCAN+rVV10 is usually too narrow, so it needn't be nearer the real one than the gap without."], "values": {"host_band_gap_eV": 1.27, "stable_charges": [0], "transition_levels": [], "formation_energy_with_fermi_level_at_valence_band_top_eV": {"0": 0.08}, "formation_energy_with_fermi_level_in_mid_gap_eV": 0.08, "growth_for_these_energies": {"favours_the_defect": "most", "chemical_potentials_from_elements_at_0_K_eV": {"Te": 0.0, "Se": -0.76}, "in_equilibrium_with": ["solid BaYCuTe₃ from the Materials Project"]}, "opposite_growth": {"chemical_potentials_from_elements_at_0_K_eV": {"Te": -0.3, "Se": -1.05}, "in_equilibrium_with": ["solid BaYCuSe₃ from the Materials Project"], "adds_to_formation_energy_eV": 0.01}}, "structure": {"cell": {"a": 4.327, "b": 14.663, "c": 10.849}, "sites": [["Ba", "4c", 0, 0.2693, 0.25], ["Y", "4a", 0, 0, 0], ["Cu", "4c", 0, 0.5293, 0.25], ["Te", "8f", 0, 0.3595, 0.5609], ["Se", "4c", 0, 0.9383, 0.25]], "relaxed_in": "r²SCAN+rVV10", "starting_structure": "a calculated one from the Open Quantum Materials Database"}, "ground_state": {"method": "r²SCAN+rVV10", "program": "our DFT code", "energy_above_hull_meV_per_atom": 0, "magnetic_order": "none"}, "notes_on_the_results": {"notes": ["Aligned by the mean electrostatic potential, HSE06's valence-band top lies 0.40 eV below r²SCAN+rVV10's, and its conduction-band bottom 0.06 eV above r²SCAN+rVV10's, whose gap is 0.80 eV with the supercell's settings. These values leave out spin–orbit coupling, which narrows the ground state's gap by 0.14 eV. Unless it is said below, a deep level stays put while those edges move, so its depth changes by that edge's shift.", "The defect is neutral at every Fermi level, with no level in the gap.", "At a charge of 0, it has 2 Cu at 2.67 Å, 2 Y at 3.01 Å and 2 Ba at 3.37 Å, where Se had 2 Cu at 2.54 Å, 2 Y at 2.86 Å and 2 Ba at 3.29 Å."], "on_the_method": {"known_error": "This sort of defect wasn't checked systematically, but donors' levels deeper than 0.1 eV were 0.4 eV from measured ones on average, and anion vacancies' 0.6 eV; formation energies were 0.5 eV off for Schottky and Frenkel pairs, nearly all in halides, and a like calculation of neutral oxygen vacancies was 0.8 eV off."}}, "run_times": {"this_property": ["Our DFT code, r²SCAN single point, 2 runs (12 atoms): 13 s (48 k-points) and 18 s (120 k-points) on 4 vCPUs (AMD EPYC).", "Our DFT code, r²SCAN single point with band energies (12 atoms, 80 k-points, bands at 71 k-points): 13 s on 16 vCPUs (AMD EPYC).", "Our DFT code, r²SCAN single point with band energies (12 atoms, 80 k-points, bands at 15 k-points): 19 s on 4 vCPUs (AMD EPYC).", "Our DFT code, HSE06 single point with band energies (12 atoms, 60 k-points, bands at 2 k-points): 3.5 min on 16 vCPUs (Intel Xeon).", "Our DFT code, HSE06 single point (12 atoms, 60 k-points): 2.0 min on 16 vCPUs (Intel Xeon).", "Our DFT code, r²SCAN single point with band energies (12 atoms, 81 k-points, bands at 4 k-points): 17 s on 4 vCPUs (Intel Xeon).", "Our DFT code, r²SCAN DFPT Γ-point phonons, permittivity and Born charges with their ground state (12 atoms, 80 k-points, 240-point k-mesh for the density and further k-points of its own for the field's response): 2.9 min on 16 vCPUs (Intel Xeon).", "pydefect, finite-size charge corrections, 12 runs: 2 to 3 s each on 4 vCPUs (AMD EPYC), summing to 25 s.", "Its runs, timed or not, include those on the perfect crystal, and any on an element, but not those behind its hull of competing phases."]}}